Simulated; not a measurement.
{"formula": "Li5BiO5", "space_group": "C2/m", "property": "phonon spectrum", "method": {"name": "harmonic phonons by finite displacements in r²SCAN", "program": "Our DFT code for the forces and phonopy 4.13 for the interpolation, with our own scripts for the force constants and sums", "known_error": "In our tests of r²SCAN, 11 of 136 crystals with a measured structure had an imaginary mode, and in 7 crystals whose lowest mode was at 20i to 73i cm⁻¹, VASP's lay within 9 cm⁻¹ of it."}, "notes": ["The force constants are from frozen waves at 6 distinct wavevectors, on a superlattice that is at least 8 Å across.", "The LO–TO splitting is from Born charges and ε∞ found by perturbation theory in our DFT code with r²SCAN.", "The optical frequencies at Γ are without the shift of the longitudinal modes.", "The zone's boundary is listed only where a wave doubles the cell.", "The dispersion's lines are in the reciprocal axes of the conventional cell, and run from Γ up to the wave that doubles the primitive cell. A point with * is interpolated, which is least sure for the lowest branches, and can make a real mode imaginary. At ζ = 0 the longitudinal modes have their shift for that direction. On a superlattice under 10 Å across, a low mode with * can be off by half or more, as one was in our test of HfVGe.", "A negative frequency is an imaginary one.", "Wavevectors q are in the reciprocal axes of the conventional cell.", "The vibrations are calculated without spin–orbit coupling, which can shift them with such heavy atoms.", "The remaining notes are on the crystal's structure and ground state.", "The gap in r²SCAN is typically 20 to 30% too narrow, by our tests."], "caution": "Some of these results are doubtful; see the notes after them.", "structure": {"cell": {"a": 9.83, "b": 4.196, "c": 5.944, "beta": 109.45}, "sites": [["Li", "2a", 0, 0, 0], ["Li", "4i", 0.2878, 0, 0.1564], ["Li", "4i", 0.3111, 0, 0.64], ["Bi", "2c", 0, 0, 0.5], ["O", "2d", 0, 0.5, 0.5], ["O", "4i", 0.1492, 0, 0.3212], ["O", "4i", 0.1642, 0, 0.8259]], "relaxed_in": "r²SCAN", "starting_structure": "a calculated one from the Materials Project"}, "values": {"has_imaginary_modes": true, "most_imaginary_frequency_cm-1": -106, "most_imaginary_at": "q = (1/2, 1/2, 1/2)", "highest_frequency_cm-1": 751, "optical_frequencies_at_gamma_cm-1": [117, 137, 176, 186, 203, 224, 235, 256, 256, 264, 279, 306, 312, 321, 321, 336, 380, 398, 411, 427, 435, 444, 464, 477, 520, 538, 568, 603, 638, 647], "highest_longitudinal_frequency_at_gamma_cm-1": 751, "frequencies_at_zone_boundary_cm-1": {"q = (1/2, 1/2, 1/2)": [-106, -72, 117, 139, 175, 185, 220, 226, 242, 251, 270, 271, 274, 283, 306, 338, 344, 361, 368, 379, 394, 413, 429, 458, 459, 462, 503, 518, 560, 574, 619, 624, 741], "q = (1/2, 1/2, 0)": [-104, -61, 98, 106, 169, 181, 199, 223, 244, 248, 269, 279, 285, 295, 298, 318, 323, 342, 346, 390, 403, 424, 427, 442, 481, 485, 500, 544, 544, 579, 604, 623, 741], "q = (0, 0, 1/2)": [59, 65, 106, 148, 181, 193, 211, 216, 219, 233, 252, 259, 265, 266, 283, 322, 325, 357, 376, 381, 387, 388, 414, 435, 444, 456, 479, 501, 578, 587, 638, 675, 709], "q = (1, 0, 0)": [86, 96, 118, 123, 147, 159, 212, 228, 229, 235, 240, 258, 288, 291, 305, 317, 323, 336, 336, 358, 364, 382, 421, 437, 443, 474, 503, 534, 561, 579, 638, 664, 700], "q = (1, 0, 1/2)": [87, 96, 108, 140, 163, 189, 203, 210, 216, 234, 250, 258, 263, 272, 306, 317, 332, 349, 357, 373, 386, 402, 407, 439, 452, 467, 503, 506, 568, 600, 638, 650, 699]}, "dispersion_cm-1": {"(ζ, 0, 0)": {"ζ = 0": [0, 0, 0, 125, 160, 186, 203, 224, 225, 235, 256, 261, 279, 300, 306, 312, 321, 321, 336, 380, 398, 411, 427, 443, 452, 477, 496, 529, 538, 579, 638, 647, 712], "ζ = 1/2*": [53, 66, 88, 140, 143, 185, 195, 220, 223, 233, 256, 267, 273, 299, 308, 316, 317, 325, 329, 375, 383, 393, 433, 434, 449, 470, 499, 538, 549, 581, 638, 654, 707], "ζ = 1": [86, 96, 118, 123, 147, 159, 212, 228, 229, 235, 240, 258, 288, 291, 305, 317, 323, 336, 336, 358, 364, 382, 421, 437, 443, 474, 503, 534, 561, 579, 638, 664, 700]}, "(0, ζ, 0)": {"ζ = 0": [0, 0, 0, 117, 137, 176, 198, 203, 230, 256, 256, 264, 279, 281, 312, 321, 321, 329, 380, 398, 411, 427, 435, 443, 445, 464, 477, 520, 538, 568, 603, 647, 751], "ζ = 1/2*": [-106, -71, 100, 121, 170, 180, 195, 233, 249, 250, 252, 272, 283, 284, 308, 311, 316, 353, 373, 390, 392, 412, 430, 448, 478, 492, 498, 536, 548, 578, 611, 618, 741], "ζ = 1": [86, 96, 118, 123, 147, 159, 212, 228, 229, 235, 240, 258, 288, 291, 305, 317, 323, 336, 336, 358, 364, 382, 421, 437, 443, 474, 503, 534, 561, 579, 638, 664, 700]}, "(0, 0, ζ)": {"ζ = 0": [0, 0, 0, 123, 141, 186, 199, 203, 224, 235, 256, 257, 266, 279, 306, 312, 321, 336, 351, 380, 398, 411, 427, 443, 456, 473, 477, 526, 538, 602, 638, 647, 721], "ζ = 1/4*": [41, 45, 82, 144, 148, 194, 195, 212, 227, 233, 255, 258, 266, 274, 284, 319, 321, 359, 361, 379, 385, 406, 422, 436, 454, 462, 479, 510, 560, 596, 638, 660, 717], "ζ = 1/2": [59, 65, 106, 148, 181, 193, 211, 216, 219, 233, 252, 259, 265, 266, 283, 322, 325, 357, 376, 381, 387, 388, 414, 435, 444, 456, 479, 501, 578, 587, 638, 675, 709]}}, "density_of_states": {"bin_width_cm-1": 40, "percent_of_modes": [0, 2, 5, 4, 5, 9, 11, 9, 7, 9, 8, 7, 4, 4, 5, 4, 2, 1, 2], "percent_imaginary": 2.5}, "mean_frequency_cm-1": null, "zero_point_energy_meV_per_atom": null, "vibrational_entropy_J_per_K_mol_atoms": null, "isochoric_heat_capacity_J_per_K_mol_atoms": null}, "ground_state": {"method": "r²SCAN", "program": "our DFT code", "energy_above_hull_meV_per_atom": 0, "magnetic_order": "none"}, "notes_on_the_results": {"notes": ["There are imaginary modes at 2 of the 6 wavevectors that were calculated. The lowest calculated mode is 106i cm⁻¹ at q = (1/2, 1/2, 1/2). It has 94% of its kinetic energy on O. O moves furthest. So the crystal would distort at 0 K, unless zero-point motion prevents it. Heat can make such a structure stable, which harmonic phonons can't show.", "The sums over the modes don't count as values, since they need every mode to be real. With every imaginary mode, which is 2.5% of all, taken as a real one of the same size, the sums over the zone give a mean frequency of 348 cm⁻¹, a zero-point energy of 64.7 meV per atom, and at 298 K an entropy of 19.0 and a heat capacity of 19.4 J/(K·mol of atoms). The lowest gap in the spectrum runs from 675 to 694 cm⁻¹.", "The remaining notes are on the crystal's structure and ground state.", "The crystal's relaxation began in space group Cm with 11 atoms in the primitive cell, and ended within 0.03 Å of the higher symmetry of space group C2/m."]}, "run_times": {"this_property": ["Our DFT code, r²SCAN single point, 31 runs (11 atoms, 192 k-points): 12 to 26 s each on 4 vCPUs (AMD EPYC), summing to 8.6 min.", "Our DFT code, r²SCAN single point, 74 runs (22 atoms, 96 k-points): 8 to 15 s each on 16 vCPUs (AMD EPYC), summing to 13 min.", "Our DFT code, r²SCAN DFPT permittivity and Born charges with their ground state (11 atoms, 135 k-points, further k-points of its own for the field's response): 11 s on 16 vCPUs (AMD EPYC).", "phonopy, phonon spectrum and thermal properties from given force constants (11 atoms): 7 s on 4 vCPUs (AMD EPYC).", "phonopy, phonon density of states from given force constants (11 atoms): 4 s on 4 vCPUs (AMD EPYC).", "phonopy, phonon dispersion from given force constants (11 atoms): 2 s on 4 vCPUs (AMD EPYC).", "Together these used 4.1 vCPU-hours."]}}